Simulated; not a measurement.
{"formula": "SrPdRuO6", "space_group": "P312", "property": "relaxed structure and formation energy", "method": {"name": "r²SCAN", "program": "dft", "known_error": "On oxides and halides in our tests, it missed measured formation enthalpies by 0.07 eV per atom and volumes by 1% on average. Its competing phases and elements may have used any of our builds. Put on one zero, their energies agreed within 0.13 meV per atom in nine of ten, but about one magnetic run in fifty ended in another state."}, "notes": ["A learned potential took the relaxation's first steps, and DFT finished it. No distortion of lower symmetry was looked for, except any that an order of spins or orbitals brings, so the crystal may be unstable against one.", "The hull is built from a list of measured and predicted phases of these elements, in the same method. Most of those were relaxed by a learned potential and then loosely by DFT, which in a few left the potential's cell as it was.", "In our tests the cohesive energies of 22 transition metals missed by 0.4 eV per atom on average, and a compound carries its elements' errors in proportion.", "The states at the Fermi level are averaged over about 0.1 eV.", "Our list of phases has no other structure of this formula, so none was compared.", "Without a U, r²SCAN can turn an insulating oxide or halide with moments into a metal.", "The calculation leaves out spin–orbit coupling, which is strong on Ru, and can change or remove the moments, and with them the order and any gap.", "r²SCAN can give a metal moments that are too large, or that the real one lacks, and can choose the wrong order."], "values": {"formation_energy_eV_per_atom": -1.331, "energy_above_hull_meV_per_atom": 42, "cohesive_energy_eV_per_atom": 4.58, "band_gap_eV": 0.0, "states_at_fermi_level_per_eV_per_atom": 0.32, "unenhanced_sommerfeld_coefficient_mJ_per_K2_per_mol_of_atoms": 0.75, "density_g_per_cm3": 5.24, "volume_Å3_per_atom": 13.77, "magnetic_order": "ferromagnetic", "kind_of_order_is_decided_in_this_method": true, "net_moment_μB_per_formula_unit": 2.0, "dimensions_of_bonding": 3, "is_polar": false, "nearest_neighbours_Å": {"Ru–O": 1.92, "Pd–O": 1.98, "Sr–O": 2.52}, "neighbours": {"Sr": "6 O at 2.52 Å [SrO₆ octahedron, angles 85 to 97°]", "Pd": "6 O at 1.98 Å [PdO₆ octahedron, angles 78 to 96°]", "Ru": "6 O at 1.92 Å [RuO₆ octahedron, angles 81 to 96°]", "O": "1 Ru at 1.92 Å, 1 Pd at 1.98 Å (Ru–O–Pd 101°) and 1 Sr at 2.52 Å"}, "shortest_distances_of_other_pairs_Å": {"Pd–Ru": 3.0}, "lowest_mixture_of_other_formulas": [{"formula": "SrRu2O6", "space_group": "P-31m", "share_of_atoms": 0.5, "formation_energy_eV_per_atom": -1.666, "structure_is_from": "the Materials Project"}, {"formula": "Sr2Pd3O8", "space_group": "C2/m", "share_of_atoms": 0.333, "formation_energy_eV_per_atom": -1.389, "structure_is_from": "Alexandria"}, {"formula": "SrPd8O16", "space_group": "P-1", "share_of_atoms": 0.107, "formation_energy_eV_per_atom": -0.712, "structure_is_by_analogy": true}, {"formula": "O2", "space_group": "C2/m", "share_of_atoms": 0.06, "formation_energy_eV_per_atom": -0.028, "structure_is_from": "the Materials Project"}], "energy_above_that_mixture_meV_per_atom": 42}, "structure": {"cell": {"a": 5.193, "c": 5.308}, "sites": [["Sr", "1a", 0, 0, 0], ["Pd", "1d", "1/3", "2/3", 0.5], ["Ru", "1f", "2/3", "1/3", 0.5], ["O", "6l", 0.3824, 0.0092, 0.7015]], "relaxed_in": "r²SCAN", "before_relaxation": {"source": "a calculated one from the Alexandria database", "space_group": "P312", "cell": {"a": 5.281, "c": 5.342}, "sites": [["Sr", "1a", 0, 0, 0], ["Pd", "1d", "1/3", "2/3", 0.5], ["Ru", "1f", "2/3", "1/3", 0.5], ["O", "6l", 0.3827, 0.0099, 0.7029]]}}, "notes_on_the_results": {"notes": ["Through its 6 O, Sr shares corners with 6 Pd and 6 Ru. Through its 6 O, Pd shares edges with 3 Ru, and corners with 6 Sr. Through its 6 O, Ru shares edges with 3 Pd, and corners with 6 Sr.", "The formation energy is relative to fcc Sr (ferromagnetic in r²SCAN, unlike the real metal; the moments lower that metal by about 8 meV per Sr atom), fcc Pd (ferromagnetic in r²SCAN, unlike the real metal; the moments lower that metal by about 10 meV per Pd atom), hcp Ru and O₂ molecules.", "A distortion to a lower symmetry strains the crystal by up to 0.9% and shifts atoms by up to 0.03 Å, which is averaged out in the structure that is given. Before that averaging, Ru has 6 O (2 at 1.89, 2 at 1.92 and 2 at 1.93 Å)."]}, "run_times": {"relaxation_and_ground_state": ["The learned potential PET-MAD, first guess at the structure, which DFT may not use (9 atoms): 18 s on 4 vCPUs (AMD EPYC).", "r²SCAN single point, 18 runs (9 atoms): from 9 s (7×7×7 k-mesh, light settings) to 28 s (240 k-points, spin-polarised, light settings) on 4 vCPUs (AMD EPYC), summing to 5.3 min.", "r²SCAN single point, 19 runs (spin-polarised): from 9 s (18 atoms, 196 k-points, light settings) to 3.4 min (36 atoms, 360 k-points) on 16 vCPUs (AMD EPYC), summing to 11 min.", "r²SCAN relaxation, 5 runs (spin-polarised): from 13 s (9 atoms, 7×7×7 k-mesh, 5 steps) to 3.1 min (36 atoms, 100 k-points, 11 steps) on 16 vCPUs (AMD EPYC), summing to 5.1 min.", "r²SCAN single point with band energies, 2 runs (9 atoms, 720 k-points, spin-polarised): 29 s (bands at 16 k-points) and 40 s (bands at 526 k-points) on 16 vCPUs (AMD EPYC).", "Together these used 4.9 vCPU-hours."]}}